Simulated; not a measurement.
{"formula": "Sc2RhIn8", "space_group": "P4/mmm", "property": "electric field gradients and quadrupole couplings", "method": {"name": "r²SCAN", "program": "dft", "known_error": "In our tests on 74 crystals, 83 quadrupole couplings of various elements lay typically 10% from the measured ones, and within 25% four times in five, though small ones can be far off."}, "notes": ["The gradients are for atoms at rest. Vzz is the tensor's principal value of largest size. A coupling is the size of eQVzz/h, for the isotope's tabulated quadrupole moment Q (Stone, IAEA, INDC(NDS)-0833, 2021). A site's number counts its element's sites in the structure's order.", "Spin–orbit coupling is left out, which can move the gradients at and beside In. In our tests it moved some heavy elements' by next to nothing, and Bi's in Bi₂Se₃ by over half."], "caution": "Some of these results are doubtful; see the notes after them.", "values": {"sites": {"Sc": {"Vzz_1e21_V_per_m2": null}, "Rh": {"Vzz_1e21_V_per_m2": 1.04, "asymmetry": 0.0}, "In1": {"Vzz_1e21_V_per_m2": 11.1, "asymmetry": 0.19, "Vzz_axis": "at right angles to c", "isotope": "115In", "quadrupole_coupling_size_MHz": 208, "highest_NQR_line_MHz": 34.6}, "In2": {"Vzz_1e21_V_per_m2": 7.99, "asymmetry": 0.0, "Vzz_axis": "along c", "isotope": "115In", "quadrupole_coupling_size_MHz": 149, "highest_NQR_line_MHz": 24.9}, "In3": {"Vzz_1e21_V_per_m2": 17.7, "asymmetry": 0.53, "Vzz_axis": "at right angles to c", "isotope": "115In", "quadrupole_coupling_size_MHz": 330, "highest_NQR_line_MHz": 53.8}}}, "structure": {"cell": {"a": 4.536, "c": 11.824}, "sites": [["Sc", "2g", 0, 0, 0.3119], ["Rh", "1a", 0, 0, 0], ["In", "2e", 0, 0.5, 0.5], ["In", "2h", 0.5, 0.5, 0.3096], ["In", "4i", 0, 0.5, 0.1275]], "relaxed_in": "r²SCAN", "starting_structure": "a guess, made by putting other elements into a known structure and scaling its cell"}, "ground_state": {"method": "r²SCAN", "program": "dft", "energy_above_hull_meV_per_atom": 0, "magnetic_order": "none"}, "notes_on_the_results": {"notes": ["In 10²¹ V/m², Vzz comes out as −0.26 (asymmetry 0.00) at Sc. That isn't given as a value, since it changes much with the k-points.", "By Löwdin's projections, In1's p orbital along the axis of Vzz holds 0.58 electrons, and the two across it 0.77 each on average; In2's p orbital along the axis of Vzz holds 0.63 electrons, and the two across it 0.78 each on average; In3's p orbital along the axis of Vzz holds 0.54 electrons, and the two across it 0.76 each on average. These counts move charge from anions to cations, so they compare only between sites with like neighbours, and to about 0.03 electron. In our tests such counts followed large changes of a gradient, but not always those of about 10%.", "At Rh, a coarser mesh of k-points may change the gradient by up to a quarter, or by 0.04 × 10²¹ V/m² where it is small."]}, "run_times": {"this_property": ["r²SCAN single point with electric field gradients (11 atoms, 768 k-points): 10 s on 16 vCPUs (AMD EPYC).", "r²SCAN single point with electric field gradients (11 atoms, 384 k-points): 20 s on 4 vCPUs (AMD EPYC).", "r²SCAN single point (11 atoms, 384 k-points): 29 s on 4 vCPUs (AMD EPYC).", "Together these used 5.9 vCPU-minutes."]}}